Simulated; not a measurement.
{"formula": "AgVO(AsO4)", "space_group": "C2/c", "property": "effective masses", "method": {"name": "r²SCAN+U without spin–orbit coupling or phonons, as the bare bands' conductivity masses, averaged over each edge's carriers at 300 K", "program": "The DFT code and BoltzTraP2 26.3.1"}, "notes": ["A carrier's mass is the harmonic mean over directions.", "The distance to the next band is the least at one k-point, among the states within 0.1 eV of the edge.", "The moments are held in their order, which a real crystal may have lost at 300 K. Another order, even of nearly the same energy, can halve or double a heavy mass.", "Values are capped at 50 mₑ. A heavier mass is only rough, and the interpolation's noise can make it far too light.", "These masses can depend strongly on the U, and with the same U two codes differed by a quarter in one of our tests. Real carriers in such a crystal may hop as small polarons, which are left out.", "The remaining notes are on the crystal's structure and ground state.", "r²SCAN+U can choose the wrong magnetic order, or give one to a crystal that really has none.", "A U can give moments to a compound with one d electron that really has none, as it does the metal SrVO₃, and VO₂, whose ions really pair."], "caution": "Some of these results are doubtful; see the notes after them.", "structure": {"cell": {"a": 6.691, "b": 8.902, "c": 7.015, "beta": 113.73}, "sites": [["Ag", "4e", 0, 0.3289, 0.25], ["V", "4a", 0, 0, 0], ["As", "4e", 0, 0.6864, 0.25], ["O", "4e", 0, 0.0547, 0.25], ["O", "8f", 0.1081, 0.2047, 0.6161], ["O", "8f", 0.1913, 0.4282, 0.9176]], "relaxed_in": "r²SCAN+U (U = 1 eV on V)", "starting_structure": "a calculated one from the Alexandria database"}, "values": {"electron_mass_mₑ": 1.7, "electron_masses_by_direction_mₑ": {"at 3° from c": 0.61, "at 3° from the normal to the bc plane": 8.7, "along b": "over 50"}, "electron_density_of_states_mass_mₑ": 4.8, "effective_density_of_conduction_states_at_300_K_per_cm3": 2.6e+20, "distance_to_the_next_conduction_band_of_its_spin_eV": 0.0, "hole_mass_mₑ": 4.9, "hole_masses_by_direction_mₑ": {"at 9° from c": 3.7, "at 9° from the normal to the bc plane": 5.4, "along b": 6.2}, "hole_density_of_states_mass_mₑ": 6.2, "effective_density_of_valence_states_at_300_K_per_cm3": 3.8e+20, "distance_to_the_next_valence_band_of_its_spin_eV": 0.0}, "ground_state": {"method": "r²SCAN+U", "program": "dft", "energy_above_hull_meV_per_atom": 14, "magnetic_order": "antiferromagnetic", "kind_of_order_is_decided_in_this_method": false}, "notes_on_the_results": {"notes": ["Electrons: 0.61 mₑ at 3° from c, 8.72 at 3° from the normal to the bc plane and 61 along b, with a harmonic mean of 1.71. Their density-of-states mass, with all bands and valleys, is 4.75 mₑ. At the edge's own wavevector, the next band of its spin lies 0.02 eV higher. Among the states within 0.1 eV of the edge, that vertical distance falls to zero.", "The gap of these bands, 0.68 eV, is well under HSE06's, 1.82, but HSE06 can overstate the gaps of such compounds, so either may be the nearer.", "The magnetic cell is twice as large as the crystal's primitive cell. That folds the bands, so the next band can be the same one, brought from another wavevector.", "The remaining notes are on the crystal's structure and ground state.", "The crystal lies 14 meV per atom above another structure of this formula, one built by analogy with a form of NaVAsO₅, in space group P2_1/c.", "The magnetic order is undecided, since the lowest states are too close to rank with confidence."], "on_the_method": {"known_error": "We have no test on magnets or on bands as narrow as its holes', whose masses depend strongly on the functional and the U, and whose real carriers often hop as small polarons."}}, "run_times": {"this_property": ["r²SCAN+U single point with band energies, 6 runs (32 atoms, 120 k-points, spin-polarised): from 30 s (bands at 50 k-points) to 2.2 min (bands at 320 k-points) on 16 vCPUs (AMD EPYC), summing to 8.3 min.", "BoltzTraP2, band interpolation and Boltzmann transport (32 atoms, 20 bands, 556 irreducible k-points): 7 s on 4 vCPUs (AMD EPYC).", "Together these used 2.2 vCPU-hours."]}}